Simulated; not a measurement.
{"formula": "Rb2B4O7", "space_group": "P-1", "property": "effective masses", "method": {"name": "r²SCAN without spin–orbit coupling or phonons, as the bare bands' conductivity masses, averaged over each edge's carriers at 300 K", "program": "The DFT code and BoltzTraP2 26.3.1", "known_error": "We have no test on bands as narrow as its holes', whose masses depend strongly on the functional, and whose real carriers often hop as small polarons, while in our tests the electrons' masses of 12 semiconductors were 8% off HSE06's."}, "notes": ["A carrier's mass is the harmonic mean over directions.", "The distance to the next band is the least at one k-point, among the states within 0.1 eV of the edge.", "Values are capped at 50 mₑ. A heavier mass is only rough, and the interpolation's noise can make it far too light.", "Coordinates of k are in the reciprocal axes of the conventional cell.", "The remaining notes are on the crystal's structure and ground state.", "The gap in r²SCAN is typically 20 to 30% too narrow, by our tests."], "structure": {"cell": {"a": 6.656, "b": 9.861, "c": 10.642, "alpha": 89.27, "beta": 76.62, "gamma": 78.69}, "sites": [["Rb", "2i", 0.1383, 0.124, 0.0501], ["Rb", "2i", 0.1682, 0.5201, 0.125], ["Rb", "2i", 0.259, 0.6205, 0.5079], ["Rb", "2i", 0.2624, 0.9906, 0.406], ["B", "2i", 0.0624, 0.1616, 0.7403], ["B", "2i", 0.1978, 0.2906, 0.5521], ["B", "2i", 0.2967, 0.9136, 0.7351], ["B", "2i", 0.3361, 0.3104, 0.7495], ["B", "2i", 0.3528, 0.793, 0.1474], ["B", "2i", 0.3709, 0.5588, 0.8025], ["B", "2i", 0.4052, 0.2919, 0.3202], ["B", "2i", 0.4318, 0.7743, 0.8987], ["O", "2i", 0.0328, 0.2346, 0.6203], ["O", "2i", 0.1401, 0.8441, 0.1687], ["O", "2i", 0.1644, 0.0165, 0.6902], ["O", "2i", 0.1865, 0.2268, 0.8054], ["O", "2i", 0.2101, 0.3064, 0.4218], ["O", "2i", 0.2756, 0.4471, 0.8214], ["O", "2i", 0.2973, 0.9017, 0.8632], ["O", "2i", 0.3152, 0.6579, 0.9004], ["O", "2i", 0.3375, 0.333, 0.6102], ["O", "2i", 0.3689, 0.2547, 0.1982], ["O", "2i", 0.43, 0.8191, 0.643], ["O", "2i", 0.4417, 0.7522, 0.2494], ["O", "2i", 0.4764, 0.7875, 0.0247], ["O", "2i", 0.4827, 0.4255, 0.3087]], "relaxed_in": "r²SCAN", "starting_structure": "a calculated one from the Materials Project"}, "values": {"electron_mass_mₑ": 0.6, "electron_masses_by_direction_mₑ": {"at 11° from [110]": 0.57, "at 26° from the normal to the bc plane": 0.59, "at 7° from the normal to the ab plane": 0.65}, "electron_density_of_states_mass_mₑ": 0.59, "effective_density_of_conduction_states_at_300_K_per_cm3": 1.1e+19, "conduction_bottom_at": "Γ", "distance_to_the_next_conduction_band_eV": 0.89, "hole_mass_mₑ": 15, "hole_masses_by_direction_mₑ": {"at 17° from [1−10]": 6.9, "at 6° from [110]": 19, "at 3° from the normal to the ab plane": "over 50"}, "hole_density_of_states_mass_mₑ": 16, "effective_density_of_valence_states_at_300_K_per_cm3": 1.5e+21, "valence_top_at": "zone-boundary point k = (0.5, 0.5, 0)", "distance_to_the_next_valence_band_eV": 0.0}, "ground_state": {"method": "r²SCAN", "program": "dft", "energy_above_hull_meV_per_atom": 0, "magnetic_order": "none"}, "notes_on_the_results": {"notes": ["Holes, whose edge lies at the zone-boundary point k = (0.5, 0.5, 0): 6.94 mₑ at 17° from [1−10], 19.0 at 6° from [110] and 200 at 3° from the normal to the ab plane, with a harmonic mean of 14.9. Their density-of-states mass, with all bands and valleys, is 15.6 mₑ. At the edge's own wavevector, the next band lies 0.01 eV lower. Among the states within 0.1 eV of the edge, that vertical distance falls to zero."]}, "run_times": {"this_property": ["r²SCAN single point with band energies, 6 runs (52 atoms, 18 k-points): from 9 s (bands at 1 k-point) to 75 s (bands at 320 k-points) on 16 vCPUs (AMD EPYC), summing to 4.9 min.", "BoltzTraP2, band interpolation and Boltzmann transport (52 atoms, 8 bands, 578 irreducible k-points): 5 s on 4 vCPUs (Intel Xeon).", "Together these used 79 vCPU-minutes."]}}